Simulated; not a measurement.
{"formula": "PtSi64", "space_group": "P-43m", "property": "phonon spectrum", "method": {"name": "harmonic phonons by finite displacements in r²SCAN", "program": "Our DFT code for the forces and phonopy 4.13 for the interpolation, with our own scripts for the force constants and sums", "known_error": "In our tests of r²SCAN, 11 of 136 crystals with a measured structure had an imaginary mode, and in 7 crystals whose lowest mode was at 20i to 73i cm⁻¹, VASP's lay within 9 cm⁻¹ of it."}, "notes": ["The force constants are from frozen waves at 4 distinct wavevectors, on a superlattice that is at least 21 Å across.", "The LO–TO splitting is from Born charges and ε∞ found by perturbation theory in our DFT code with r²SCAN.", "The zone's boundary is listed only where a wave doubles the cell.", "But for a few atoms, the crystal's cell is nearly 32 copies of a smaller one.", "The smaller cell's bands and phonon branches are folded into this one's zone, so a gap may be direct, or a state or mode lie at Γ, only by that folding.", "The dispersion's lines are in the reciprocal axes of the conventional cell, and run from Γ up to the wave that doubles the primitive cell. A point with * is interpolated, which is least sure for the lowest branches, and can make a real mode imaginary. At ζ = 0 the longitudinal modes have their shift for that direction. Only the lowest and the highest modes are listed, and … stands for the rest.", "A negative frequency is an imaginary one.", "The values leave out spin–orbit coupling.", "The remaining notes are on the crystal's structure and ground state.", "In an intermetallic compound, boride, carbide or silicide of a transition metal, the gap in r²SCAN can be too wide as well as too narrow."], "caution": "Some of these results are doubtful; see the notes after them.", "values": {"has_imaginary_modes": true, "most_imaginary_frequency_cm-1": -46, "most_imaginary_at": "Γ", "highest_frequency_cm-1": 516, "optical_frequencies_at_gamma_cm-1": [-46, -46, -46, 96, 96, 114, 114, 114, 119, 119, 119, 126, 126, 126, 132, 132, 132, 133, 133, 133, 136, 136, 137, 137, 137, 141, 141, 141, 144, 144, 144, 144, 149, 149, 149, 154, 154, 154, 163, 163, 163, 197, 197, 197, 201, 201, 201, 202, 202, 205, 205, 205, 206, 210, 210, 210, 210, 210, 212, 212, 212, 212, 217, 217, 217, 239, 239, 240, 240, 240, 253, 277, 277, 280, 280, 280, 286, 286, 286, 286, 286, 286, 292, 339, 339, 344, 344, 344, 354, 354, 354, 355, 356, 356, 356, 374, 374, 374, 382, 391, 391, 391, 393, 393, 393, 399, 399, 410, 410, 410, 411, 415, 415, 415, 420, 420, 421, 423, 423, 423, 425, 425, 425, 425, 450, 450, 450, 455, 455, 459, 459, 459, 462, 462, 462, 465, 465, 465, 468, 468, 470, 470, 470, 471, 471, 471, 473, 473, 473, 473, 473, 474, 474, 474, 474, 474, 474, 477, 477, 477, 485, 485, 485, 485, 485, 485, 485, 485, 486, 486, 486, 489, 489, 489, 490, 490, 490, 491, 491, 492, 494, 494, 494, 495, 495, 499, 499, 499, 514, 514, 514, 516], "frequencies_at_zone_boundary_cm-1": {"R": [-44, -44, -44, 78, 78, 93, 93, 93, 98, 98, 98, 99, 99, 99, 99, 99, 107, 107, 107, 137, 137, 142, 142, 142, 147, 147, 147, 148, 148, 148, 149, 149, 149, 149, 149, 149, 151, 151, 151, 151, 163, 163, 163, 199, 199, 199, 203, 203, 205, 205, 205, 206, 206, 206, 206, 207, 207, 207, 207, 207, 207, 207, 207, 210, 213, 213, 213, 228, 228, 228, 231, 233, 233, 233, 245, 300, 300, 307, 307, 307, 318, 318, 318, 320, 320, 320, 320, 323, 323, 323, 323, 323, 323, 323, 323, 326, 326, 326, 331, 385, 385, 385, 392, 392, 392, 393, 393, 411, 411, 411, 411, 414, 414, 416, 416, 416, 417, 417, 417, 417, 417, 417, 420, 420, 420, 426, 451, 451, 451, 451, 451, 464, 465, 465, 465, 465, 466, 466, 466, 466, 466, 469, 469, 469, 470, 470, 470, 474, 474, 474, 474, 474, 476, 476, 476, 478, 478, 478, 480, 480, 480, 481, 481, 481, 483, 483, 483, 483, 484, 484, 484, 486, 486, 486, 487, 489, 489, 489, 493, 493, 496, 496, 496, 497, 497, 497, 497, 497, 497, 498, 498, 502, 502, 502, 514], "X": [-43, -43, -37, 78, 78, 85, 85, 107, 120, 125, 125, 130, 130, 132, 132, 132, 135, 135, 137, 139, 139, 141, 142, 145, 145, 148, 148, 150, 152, 152, 155, 155, 156, 158, 158, 159, 159, 160, 161, 161, 161, 163, 166, 166, 169, 174, 174, 174, 174, 177, 179, 179, 180, 181, 183, 184, 184, 185, 190, 190, 197, 217, 221, 221, 222, 222, 222, 222, 224, 238, 243, 243, 245, 248, 248, 248, 257, 306, 311, 316, 317, 317, 321, 321, 324, 325, 327, 328, 328, 332, 332, 332, 334, 339, 343, 361, 366, 368, 368, 376, 380, 380, 381, 381, 382, 386, 386, 387, 388, 390, 390, 395, 397, 397, 406, 406, 415, 416, 421, 421, 423, 426, 438, 444, 444, 444, 445, 457, 458, 458, 459, 461, 461, 462, 462, 463, 463, 463, 463, 464, 464, 464, 464, 465, 465, 467, 467, 468, 469, 470, 472, 472, 472, 475, 475, 476, 477, 478, 479, 479, 479, 480, 480, 480, 481, 481, 481, 482, 482, 483, 483, 485, 485, 485, 485, 485, 486, 486, 488, 488, 488, 488, 488, 489, 490, 495, 495, 498, 498, 499, 501, 501, 508, 508, 514], "M": [-42, -42, -37, 80, 92, 92, 92, 114, 114, 118, 118, 118, 121, 121, 123, 125, 125, 129, 132, 132, 148, 148, 149, 152, 152, 153, 153, 153, 155, 156, 156, 156, 159, 160, 160, 160, 164, 164, 164, 169, 169, 170, 171, 172, 174, 174, 175, 175, 175, 177, 177, 180, 180, 180, 181, 184, 186, 188, 188, 194, 196, 198, 198, 201, 201, 203, 206, 221, 221, 224, 224, 275, 279, 279, 280, 284, 284, 285, 286, 303, 311, 311, 317, 319, 320, 321, 321, 330, 330, 332, 332, 336, 336, 337, 337, 353, 356, 363, 363, 367, 367, 372, 373, 381, 383, 386, 386, 391, 394, 395, 395, 396, 397, 397, 415, 415, 418, 420, 428, 428, 429, 431, 432, 442, 442, 446, 450, 452, 454, 454, 455, 458, 460, 460, 460, 461, 462, 467, 467, 467, 468, 468, 468, 469, 469, 470, 470, 470, 470, 471, 471, 471, 474, 474, 475, 475, 475, 475, 477, 477, 478, 479, 479, 480, 481, 481, 481, 481, 482, 482, 483, 484, 484, 486, 486, 486, 488, 488, 489, 489, 490, 490, 491, 494, 494, 494, 498, 499, 499, 499, 500, 500, 502, 502, 513]}, "dispersion_cm-1": {"(ζ, 0, 0)": {"ζ = 0": [-46, -46, -46, 0, 0, 0, 96, 96, 114, 114, 114, 119, 119, 119, 126, 126, 126, 132, 132, 132, 133, 133, 133, 136, 136, 137, 137, 137, 141, 141, 141, 144, 144, 144, 145, 149, 149, 149, 154, 154, 154, "…", 494, 494, 494, 495, 495, 499, 499, 499, 514, 514, 514, 516], "ζ = 1/4*": [-44, -44, -41, 43, 43, 63, 101, 110, 111, 111, 118, 122, 122, 128, 128, 128, 134, 135, 135, 135, 137, "…", 499, 502, 509, 509, 512, 515], "ζ = 1/2": [-43, -43, -37, 78, 78, 85, 85, 107, 120, 125, 125, 130, 130, 132, 132, 132, 135, 135, 137, 139, 139, "…", 499, 501, 501, 508, 508, 514]}, "(ζ, ζ, 0)": {"ζ = 0": [-46, -46, -46, 0, 0, 0, 96, 96, 114, 114, 114, 119, 119, 119, 126, 126, 126, 132, 132, 132, 133, 133, 133, 136, 136, 137, 137, 137, 141, 141, 141, 144, 144, 144, 145, 149, 149, 149, 154, 154, 154, "…", 494, 494, 494, 495, 495, 499, 499, 499, 514, 514, 514, 516], "ζ = 1/4*": [-43, -42, -40, 47, 61, 94, 104, 110, 112, 113, 119, 119, 121, 124, 126, "…", 500, 507, 507, 510, 514], "ζ = 1/2": [-42, -42, -37, 80, 92, 92, 92, 114, 114, 118, 118, 118, 121, 121, 123, 125, 125, 129, 132, 132, 148, 148, "…", 499, 500, 500, 502, 502, 513]}, "(ζ, ζ, ζ)": {"ζ = 0": [-46, -46, -46, 0, 0, 0, 96, 96, 114, 114, 114, 119, 119, 119, 126, 126, 126, 132, 132, 132, 133, 133, 133, 136, 136, 137, 137, 137, 141, 141, 141, 144, 144, 144, 145, 149, 149, 149, 154, 154, 154, "…", 494, 494, 494, 495, 495, 499, 499, 499, 514, 514, 514, 516], "ζ = 1/4*": [-43, -43, -38, 60, 60, 102, 102, 109, 109, 110, 119, 119, 119, 120, 124, 124, 125, 129, 131, 131, 142, 142, 144, "…", 499, 499, 500, 504, 507, 507, 513], "ζ = 1/2": [-44, -44, -44, 78, 78, 93, 93, 93, 98, 98, 98, 99, 99, 99, 99, 99, 107, 107, 107, 137, 137, 142, 142, 142, 147, 147, 147, 148, 148, 148, 149, 149, 149, 149, 149, 149, 151, 151, 151, 151, "…", 497, 497, 497, 497, 497, 497, 498, 498, 502, 502, 502, 514]}}, "density_of_states": {"bin_width_cm-1": 40, "percent_of_modes": [0, 1, 4, 13, 11, 7, 2, 5, 6, 7, 6, 20, 16], "percent_imaginary": 1.5}, "mean_frequency_cm-1": null, "zero_point_energy_meV_per_atom": null, "vibrational_entropy_J_per_K_mol_atoms": null, "isochoric_heat_capacity_J_per_K_mol_atoms": null}, "structure": {"cell": {"a": 10.911}, "sites": [["Pt", "1a", 0, 0, 0], ["Si", "4e", 0.1305, 0.1305, 0.1305], ["Si", "4e", 0.2537, 0.2537, 0.2537], ["Si", "4e", 0.625, 0.625, 0.625], ["Si", "4e", 0.7499, 0.7499, 0.7499], ["Si", "6f", 0.2517, 0, 0], ["Si", "6g", 0.2501, 0.5, 0.5], ["Si", "12h", 0.2498, 0.5, 0], ["Si", "12i", 0.1254, 0.1254, 0.625], ["Si", "12i", 0.3758, 0.3758, 0.1245]], "relaxed_in": "r²SCAN", "starting_structure": "a calculated one from the Open Quantum Materials Database"}, "ground_state": {"method": "r²SCAN", "program": "our DFT code", "energy_above_hull_meV_per_atom": 43, "magnetic_order": "none"}, "notes_on_the_results": {"notes": ["There are imaginary modes at 4 of the 4 wavevectors that were calculated. The lowest calculated mode is 46i cm⁻¹ at Γ. It has 78% of its kinetic energy on Pt and 22% on Si. Pt moves furthest. So the crystal would distort at 0 K, unless zero-point motion prevents it. Heat can make such a structure stable, which harmonic phonons can't show.", "The optical frequencies at Γ are without the shift of the longitudinal modes, which takes none above the highest.", "The sums over the modes don't count as values, since they need every mode to be real. With every imaginary mode, which is 1.5% of all, taken as a real one of the same size, the sums over the zone give a mean frequency of 327 cm⁻¹, a zero-point energy of 60.9 meV per atom, and at 298 K an entropy of 19.7 and a heat capacity of 19.9 J/(K·mol of atoms).", "The remaining notes are on the crystal's structure and ground state.", "The ground state's band edges weren't searched for again with spin–orbit coupling, so its gap with that may be too wide."]}, "run_times": {"this_property": ["Our DFT code, r²SCAN single point, 92 runs: from 50 s (65 atoms, 4×4×4 k-mesh) to 9.3 min (130 atoms, 32 k-points) on 16 vCPUs, summing to 6.1 h.", "Our DFT code, r²SCAN DFPT permittivity and Born charges with their ground state (65 atoms, 32 k-points, further k-points of its own for the field's response): 10 min on 16 vCPUs (Intel Xeon).", "phonopy, phonon spectrum and thermal properties from given force constants (65 atoms): 19 s on 4 vCPUs (Intel Xeon).", "phonopy, phonon density of states from given force constants (65 atoms): 3 s on 4 vCPUs (Intel Xeon).", "phonopy, phonon dispersion from given force constants (65 atoms): 5 s on 4 vCPUs (Intel Xeon).", "Together these used 101 vCPU-hours."]}}